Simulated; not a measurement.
{"film": "amorphous Ga–Zn oxide (Ga:Zn = 1:2)", "defect": "an oxygen vacancy", "method": "Plane-wave PAW DFT in VASP 6.6.1, with the potentials In_d, Ga_d_GW, Zn, O and H, at 450 eV, in a periodic amorphous cell of about 72 metal atoms, made self-consistent at the one k-point (¼, ¼, ¼). Each run begins with a rough one in PBEsol, which in a charged cell gives a BRMIX warning, as it starts from neutral atoms. Every run is a single point at a structure that r²SCAN relaxed in our DFT code, in a cell that a learned potential had quenched. A defect's structure is a minimum from a search about one site. It needn't be the lowest there, nor its charge the stable one. The cell has one defect for about 100 O, and a uniform background cancels any charge. Its O are matched to the perfect film's by the least movement, which also names any vacant site, and a distance from the defect is from the nearest of that site and its H. r²SCAN and LAK are meta-GGAs, and HSE06 is a screened hybrid. A hyperfine coupling, as ESR or ENDOR sees it, is between the cell's one unpaired electron and a nucleus, with the atoms at rest, scalar relativity and no spin–orbit coupling. It has an isotropic (Fermi contact) part and a dipolar one, and its principal values include both. The core's polarisation is included for O, and left out for the metals. The nuclear g-factors are 5.586 for ¹H, −0.758 for ¹⁷O, 1.231 for ¹¹⁵In, 1.344 for ⁶⁹Ga and 0.350 for ⁶⁷Zn, from PySCF's table. An atom's spin is that within its own sphere, so the atoms' spins add up to less than one, and H's small sphere holds only about 37% of a neutral H atom's. The spread is the share of the atoms over which the spin lies, by the participation ratio of their spins' sizes. The pattern's standard deviation is that in field of all the ESR lines together, resolved splittings included, from the couplings of all the cell's In, Ga and H, taken as those isotopes, over all directions, at a g of 2 and in a much greater field. It isn't one line's width, and where one nucleus gives most of it, ESR may see separate lines. In, Ga and Zn count as bonded to O within 2.65, 2.35 and 2.5 Å, and to H within 2.45, 2.2 and 2.25, and H to O within 1.3.", "film's_making": "The film is modelled by 7 cubic, periodic and stoichiometric cells of 156 atoms, with no surface and no hydrogen of their own. A learned potential cooled each from a melt, at 30 K/ps from 1,900 to 700 K, at no pressure. Most compositions were cooled more slowly, but those like this one then tend to crystallise. 1 more of this film's cells was dropped for beginning to crystallise. r²SCAN relaxed the cells to zero pressure, though a cube keeps a shear stress of about 1 GPa, and aged them: it put a vacancy (neutral, and +2) or a proton at each O, or a hydride beside each metal atom, relaxed, undid that and relaxed again, and kept any form that was over 0.04 eV lower with no O–O or metal–metal bond. A wider search can still find lower ones. A sputtered or ALD film isn't made so, and its structure may differ.", "known_errors": "Such a form is almost never the stable one, and many sites have none. Of about 2,100, 99% lay over the mean of the two neighbouring charges in HSE06, and a neutral H atom by 1.7 to 3.2 eV. In eight small radicals in r²SCAN, each element's largest principal values were on average within 3% of those of PySCF with all electrons. In another, whose spin lies in a p orbital of O, r²SCAN's isotropic part there was 50% too large, and HSE06's 4%. At a Zn with spin in its d shell, the core's term that is left out can exceed the isotropic coupling. In six defects' cells in r²SCAN, four k-points moved the largest isotropic coupling by at most 3%, though in three the gap closed, so a larger cell, which wasn't tried, might not hold the electron so. LAK's and HSE06's values are at r²SCAN's structure, and would differ at their own. No second code has repeated a film.", "lab_check": "Against the largest principal values at ten nuclei, of interstitial Zn in ZnSe, H in CaF₂, muonium in MgO and the radicals ZnH, GaO and InO, HSE06's median miss was 5%, with eight within 30%, which passes our bars of 15% and three quarters. r²SCAN's was 5%, and LAK's 6%. But the only Ga and In among them, in GaO and InO, were 46 and 68% too small in HSE06, 30 and 44% in r²SCAN, and 10 and 12% in LAK. We found no measured coupling of a vacancy, or in a film.", "series": "Hyperfine couplings: oxygen vacancies in amorphous Ga–Zn oxide (Ga:Zn = 1:2)", "cell": {"name": "cell 4, site 152", "atoms_with_no_defect": "Ga24 Zn48 O84", "side_Å": 12.56, "film's_density_g/cm³": 5.14}, "charge": "+1", "metals_about_the_vacant_site_in_the_perfect_film": "GaZn3", "atoms_within_4_Å_of_the_defect_or_described_below,_by_their_numbers_in_this_cell,_xyz_in_Å": "the vacant site: 0.00 0.00 0.00; Ga 22: -0.99 1.39 0.99; Zn 33: 1.37 -1.16 1.20; Zn 24: 1.69 0.98 -1.24; O 95: 2.65 -0.37 0.08; Zn 43: -1.02 -1.72 -1.83; O 134: -2.21 -0.23 -1.86; O 129: -1.56 2.44 -0.40; O 118: 0.29 1.64 -2.46; O 83: 0.25 2.02 2.29; O 81: 1.18 -2.96 0.19; O 141: 2.27 2.29 0.19; O 126: 0.74 -1.32 2.91; Zn 38: -1.86 1.74 -2.17; Zn 68: -3.35 -0.29 -0.28; O 127: -2.85 -1.57 0.93; O 98: 0.22 -1.35 -3.21; O 110: -2.30 1.48 2.40; O 152: -1.58 -3.30 -1.07; Ga 21: 3.55 1.15 0.80; Ga 2: 0.09 0.41 -3.83; O 139: 3.05 0.38 -2.52; Ga 17: -1.02 2.06 3.63; Zn 60: -0.77 4.24 -0.50; Zn 69: -4.11 2.13 2.45", "electrons": "one more than O²⁻, OH⁻, H⁻ and H₂ need", "spin's_spread": {"r²SCAN": 0.036, "LAK": 0.038, "HSE06": 0.031}, "atom_with_the_most_spin_in_its_sphere": {"r²SCAN": "Ga 22", "LAK": "Ga 22", "HSE06": "Ga 22"}, "nuclei,_which_are_any_H_and_the_atoms_with_the_most_spin_or_contact_density": [{"nucleus": "⁶⁹Ga of atom 22", "neighbours": "O at 1.83, 1.90 and 1.93 Å; nearest metal Ga at 2.73 Å", "from_the_defect_Å": 1.97, "in_the_perfect_film": "O at 1.82, 1.88, 1.89 and 1.94 Å; nearest metal Ga at 2.74 Å", "moved_from_there_Å": 0.11, "spin_in_s,_p_and_d": {"r²SCAN": "0.116 0.101 0.006", "LAK": "0.119 0.098 0.005", "HSE06": "0.121 0.105 0.009"}, "isotropic_coupling_MHz": {"r²SCAN": 2255, "LAK": 2361, "HSE06": 2327}, "principal_values_MHz": {"r²SCAN": [2190, 2193, 2383], "LAK": [2293, 2294, 2497], "HSE06": [2259, 2260, 2462]}}, {"nucleus": "¹⁷O of atom 129", "neighbours_(and_how_many_O_each_metal_has)": "Ga at 1.83 Å (3 O), Zn at 1.93 Å (4 O), Zn at 1.96 Å (4 O)", "from_the_defect_Å": 2.92, "in_the_perfect_film": "Ga at 1.82 Å (4 O), Zn at 1.94 Å (4 O), Zn at 1.96 Å (4 O)", "moved_from_there_Å": 0.07, "spin_in_s,_p_and_d": {"r²SCAN": "0.007 0.077 0.000", "LAK": "0.007 0.081 0.000", "HSE06": "0.008 0.076 0.000"}, "isotropic_coupling_MHz": {"r²SCAN": -62.9, "LAK": -64.5, "HSE06": -62.4}, "principal_values_MHz": {"r²SCAN": [-46.9, -47.5, -94.3], "LAK": [-49.3, -49.7, -94.4], "HSE06": [-46.0, -47.1, -94.1]}}, {"nucleus": "¹⁷O of atom 83", "neighbours_(and_how_many_O_each_metal_has)": "Ga at 1.85 Å (4 O), Ga at 1.90 Å (3 O), Zn at 1.94 Å (5 O)", "from_the_defect_Å": 3.06, "in_the_perfect_film": "Ga at 1.84 Å (4 O), Ga at 1.89 Å (4 O), Zn at 1.95 Å (5 O)", "moved_from_there_Å": 0.06, "spin_in_s,_p_and_d": {"r²SCAN": "0.007 0.045 0.000", "LAK": "0.007 0.048 0.000", "HSE06": "0.007 0.045 0.000"}, "isotropic_coupling_MHz": {"r²SCAN": -62.2, "LAK": -63.8, "HSE06": -62.8}, "principal_values_MHz": {"r²SCAN": [-52.8, -52.9, -80.9], "LAK": [-54.5, -54.6, -82.4], "HSE06": [-53.3, -53.3, -81.7]}}, {"nucleus": "⁶⁷Zn of atom 33", "neighbours": "O at 1.84, 1.87 and 2.07 Å; nearest metal Zn at 2.81 Å", "from_the_defect_Å": 2.16, "in_the_perfect_film": "O at 1.88, 1.92, 2.01 and 2.11 Å; nearest metal Zn at 2.81 Å", "moved_from_there_Å": 0.15, "spin_in_s,_p_and_d": {"r²SCAN": "0.001 0.005 0.010", "LAK": "-0.001 0.004 0.012", "HSE06": "0.001 0.006 0.009"}, "isotropic_coupling_MHz": {"r²SCAN": 4.1, "LAK": -3.1, "HSE06": 4.9}, "principal_values_MHz": {"r²SCAN": [0.7, 3.8, 7.7], "LAK": [0.9, -3.4, -6.9], "HSE06": [1.7, 4.4, 8.7]}}, {"nucleus": "⁶⁷Zn of atom 60", "neighbours": "O at 1.91, 1.96, 1.99 and 2.03 Å; nearest metal Zn at 2.94 Å", "from_the_defect_Å": 4.34, "in_the_perfect_film": "O at 1.92, 1.96, 1.99 and 2.03 Å; nearest metal Zn at 2.93 Å", "moved_from_there_Å": 0.04, "spin_in_s,_p_and_d": {"r²SCAN": "0.003 0.002 0.002", "LAK": "0.002 0.002 0.002", "HSE06": "0.002 0.002 0.002"}, "isotropic_coupling_MHz": {"r²SCAN": 11.7, "LAK": 10.1, "HSE06": 10.0}, "principal_values_MHz": {"r²SCAN": [10.7, 11.4, 12.9], "LAK": [9.2, 9.8, 11.4], "HSE06": [9.2, 9.6, 11.1]}}, {"nucleus": "⁶⁹Ga of atom 17", "neighbours": "O at 1.85, 1.85, 1.85 and 1.87 Å; nearest metal Ga at 2.73 Å", "from_the_defect_Å": 4.3, "in_the_perfect_film": "O at 1.84, 1.85, 1.86 and 1.88 Å; nearest metal Ga at 2.74 Å", "moved_from_there_Å": 0.09, "spin_in_s,_p_and_d": {"r²SCAN": "0.003 -0.001 0.002", "LAK": "0.002 -0.001 0.002", "HSE06": "0.003 -0.001 0.002"}, "isotropic_coupling_MHz": {"r²SCAN": 53.7, "LAK": 46.3, "HSE06": 49.0}, "principal_values_MHz": {"r²SCAN": [52.5, 54.0, 54.7], "LAK": [45.0, 46.8, 47.1], "HSE06": [47.8, 49.2, 50.1]}}, {"nucleus": "⁶⁷Zn of atom 69", "neighbours": "O at 1.92, 1.97, 2.03 and 2.03 Å; nearest metal Zn at 2.85 Å", "from_the_defect_Å": 5.23, "in_the_perfect_film": "O at 1.94, 1.97, 2.03 and 2.03 Å; nearest metal Zn at 2.87 Å", "moved_from_there_Å": 0.07, "spin_in_s,_p_and_d": {"r²SCAN": "0.002 0.001 0.000", "LAK": "0.002 0.001 0.000", "HSE06": "0.002 0.001 0.000"}, "isotropic_coupling_MHz": {"r²SCAN": 8.6, "LAK": 7.5, "HSE06": 7.1}, "principal_values_MHz": {"r²SCAN": [8.3, 8.4, 9.1], "LAK": [7.2, 7.3, 8.0], "HSE06": [6.8, 6.8, 7.6]}}], "ESR_pattern's_standard_deviation_mT": {"whole": {"r²SCAN": 90.2, "LAK": 94.4, "HSE06": 93.0}, "without_the_nucleus_that_adds_most": {"r²SCAN": 2.4, "LAK": 2.0, "HSE06": 2.1}}, "run_times": ["r²SCAN single point with spin, and hyperfine couplings, in VASP (155 atoms): 1,335 s on 16 vCPUs (AMD EPYC).", "LAK single point with spin, and hyperfine couplings, in VASP (155 atoms): 909 s on 16 vCPUs (Intel Xeon).", "HSE06 single point with spin, and hyperfine couplings, in VASP (155 atoms): 4,502 s on 32 vCPUs (Intel Xeon)."]}